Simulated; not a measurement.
{"title": "The residual resistivity of HfAl (CrB type) with vacancies on sites of Hf, 6.2 for each 100 of all its sites, which is 12% of its Hf sites", "composition, at.%": {"Hf": 46.7, "Al": 53.3}, "the perfect crystal": "HfAl (CrB type), Cmcm (63)", "series": ["The residual resistivity of HfAl (CrB type) with vacancies on sites of Hf", "The residual resistivity of HfAl (CrB type) with defects, about 6 for each 100 of all the crystal's sites", "The residual resistivity of aluminides with vacancies on sites of the other element, about 6 for each 100 of all the crystal's sites"], "method": "The Kubo–Greenwood formula, summed by our own script on the levels and velocities of plane-wave PAW DFT in VASP 6.6.1, in r²SCAN, PBEsol and LDA, all on structures that PBEsol relaxed at 400 eV on 2×2×2 k-points. Each method has one self-consistent run on each cell, on 8 other inequivalent k-points, at 400 eV, with a Gaussian smearing of 0.1 eV and the PBE PAW datasets Al and Hf_pv. The runs have no spin, and no moments were tried. A periodic cell conducts perfectly by itself, so each one's conductivity, as a mean over directions, was summed with an added scattering rate η of 0.1 to 0.5 eV (a Lorentzian's half width), and fitted to 1/(ρ + aη) + cη. The result is the cells' mean ρ, and the extrapolation is our own. The atoms are at rest, so it leaves out phonons, as well as grain boundaries, surfaces, spin–orbit coupling and localisation beyond the cell.", "structures found by": "Three supercells of different shapes each had 96 Hf and 96 Al sites. In each, 12 random Hf atoms were taken out. Each cell was shaken and relaxed on the learned potential PET-MAD, and PBEsol then relaxed its atoms and its cell. The disorder is frozen in, and wasn't annealed. We didn't calculate whether the crystal would hold so much, or would hold it in this form, so a real film may instead have other defects, clusters or a second phase.", "our tests": "We compared about 680 of our results with about 3 defects for each 100 sites, in PBEsol, with the dilute limit by another method and program, which they needn't match exactly. In hosts with ample carriers, about 530 defects with no spin gave a median of 0.99 times that limit, with four fifths between 0.78 and 1.22 times, and all between 0.3 and 2.5. Another 70 weak scatterers, whose limit is under 5 µΩ·cm, gave 0.8 to 2.3 times, and 34 that were run with spin 0.2 to 1.9. In semimetals and other hosts with few carriers, 46 gave 0.1 to 3.3 times. That leaves out the cases that we call unresolved and ten whose guests lay in another place, and no larger amount was compared. The functionals share these errors, so their spread is no bound on them.", "lab check": "This method narrowly passed its lab check on crystals. r²SCAN (or PBEsol, for three with moments) was off by a factor of 1.32 on average, where our limit for passing is 1.35, against the measured residual resistivities of 21 crystals with 2 to 26% of vacancies or solutes. It gave 0.6 to 1.3 times the measured value, but 3.5 times for one nitride whose perfect crystal is unstable. It put in the right order all ten pairs that differ only in amount, and whose measured values differ by over 20%. None had interstitials or exchanged atoms, and none was of NiAl, TiN, Ru, Mo, Rh or Ir.", "results": {"r²SCAN": {"the residual resistivity, in µΩ·cm": 142, "the same from each cell alone, µΩ·cm": [145, 152, 130], "the same from η of 0.2 to 0.6 eV, µΩ·cm": 144, "the same for the perfect crystal, which should give zero, µΩ·cm": 2.0, "states at the Fermi level, per eV and atom": 0.57, "the perfect crystal's states there": 0.48}, "PBEsol": {"the residual resistivity, in µΩ·cm": 140, "the same from each cell alone, µΩ·cm": [143, 149, 128], "the same from η of 0.2 to 0.6 eV, µΩ·cm": 141, "the same for the perfect crystal, which should give zero, µΩ·cm": 2.5, "states at the Fermi level, per eV and atom": 0.65, "the perfect crystal's states there": 0.53}, "LDA": {"the residual resistivity, in µΩ·cm": 140, "the same from each cell alone, µΩ·cm": [143, 147, 129], "the same from η of 0.2 to 0.6 eV, µΩ·cm": 140, "the same for the perfect crystal, which should give zero, µΩ·cm": 2.7, "states at the Fermi level, per eV and atom": 0.67, "the perfect crystal's states there": 0.55}}, "the methods' range, as % of their mean": 1, "the resistivity over the number of defects for each 100 of all the sites, µΩ·cm": {"r²SCAN": 23, "PBEsol": 22, "LDA": 22}, "each element's rough share of the states at the Fermi level within the atoms' spheres, in r²SCAN, %": {"Hf": 91, "Al": 9}, "the relaxed cells, in PBEsol": {"density, g/cm³": 8.36, "the perfect crystal's density, g/cm³": 9.23, "swelling over the perfect crystal with as many sites, % by volume (unsure by 0.5 points or more)": -1.6, "the largest principal strain of any cell against the perfect crystal, at equal volumes, % (unsure by up to 2 points)": 0.8, "rms move of the atoms from their sites, Å": 0.16, "shortest and typical distance from an atom of the first element to the nearest of the second, Å": {"Hf–Hf": [3.01, 3.12], "Hf–Al": [2.76, 2.83], "Al–Al": [2.53, 2.6]}}, "the first cell": {"vectors, Å": [[-6.425, 10.795, 8.485], [6.311, 10.722, -8.48], [-12.736, 0.067, -8.483]], "atoms, Å": [["Al", -14.18, 10.01, 0.98], ["Al", -8.16, 0.7, -5.36], ["Al", -12.62, 15.53, -3.15], ["Al", -6.38, 6.2, -9.51], ["Al", -12.67, 4.71, -3.22], ["Al", -6.42, 17.05, -9.51], ["Al", -11.39, 10.05, -3.13], ["Al", -11.31, 11.52, -1.01], ["Al", -11.33, 9.93, 1.07], ["Al", -11.06, 11.58, 3.17], ["Al", -9.53, 15.44, -7.42], ["Al", -9.82, 16.89, -5.23], ["Al", -9.8, 15.36, -3.17], ["Al", -9.89, 16.97, -1.13], ["Al", -9.81, 4.47, -7.53], ["Al", -9.58, 6.12, -5.43], ["Al", -9.74, 4.7, -3.19], ["Al", -9.85, 6.22, -0.9], ["Al", -8.05, 9.94, -7.4], ["Al", -8.01, 11.56, -5.3], ["Al", -8.04, 10.09, -3.16], ["Al", -8.06, 11.57, -1.06], ["Al", -8.05, 10.1, 1.09], ["Al", -7.96, 11.7, 3.19], ["Al", -7.93, 10.1, 5.3], ["Al", -1.59, 0.77, -1.04], ["Al", -6.48, 15.47, -7.4], ["Al", -6.19, 17.0, -5.34], ["Al", -6.36, 15.41, -3.2], ["Al", -6.42, 16.88, -1.06], ["Al", -6.68, 15.37, 1.12], ["Al", -0.12, 6.11, -5.27], ["Al", -6.68, 4.7, -7.42], ["Al", -6.78, 6.15, -5.32], ["Al", -6.84, 4.55, -3.1], ["Al", -6.42, 6.17, -1.1], ["Al", -6.36, 4.68, 1.0], ["Al", 0.02, 16.87, -5.28], ["Al", -4.77, 10.01, -11.71], ["Al", -4.88, 11.47, -9.53], ["Al", -5.01, 9.96, -7.41], ["Al", -4.93, 11.46, -5.27], ["Al", -4.63, 9.91, -3.08], ["Al", -4.68, 11.52, -1.06], ["Al", -4.72, 10.03, 1.04], ["Al", -4.93, 11.52, 3.19], ["Al", -4.89, 10.07, 5.37], ["Al", -17.28, 11.81, -0.96], ["Al", -2.9, 15.21, -7.62], ["Al", -3.4, 16.86, -5.44], ["Al", -3.16, 15.41, -3.13], ["Al", -3.18, 16.93, -1.02], ["Al", -3.11, 15.41, 1.05], ["Al", -3.37, 16.86, 3.22], ["Al", -4.8, 20.82, -3.17], ["Al", 1.47, 11.56, -9.55], ["Al", -3.07, 4.65, -7.32], ["Al", -2.92, 6.28, -5.22], ["Al", -2.93, 4.68, -3.26], ["Al", -3.08, 6.33, -1.16], ["Al", -3.36, 4.69, 1.02], ["Al", -3.34, 6.17, 3.17], ["Al", -1.78, 10.0, -11.61], ["Al", -1.55, 11.55, -9.52], ["Al", -1.55, 10.04, -7.43], ["Al", -1.61, 11.49, -5.27], ["Al", -1.77, 9.86, -3.12], ["Al", -1.76, 11.52, -1.07], ["Al", -1.92, 9.92, 0.96], ["Al", -14.29, 11.55, -5.34], ["Al", -14.16, 10.07, -3.14], ["Al", -14.48, 11.6, -1.01], ["Al", -0.24, 15.37, -3.07], ["Al", -0.23, 16.95, -1.04], ["Al", -13.04, 15.41, -7.48], ["Al", -12.62, 17.02, -5.28], ["Al", 0.02, 4.58, -3.15], ["Al", -0.28, 6.18, -1.18], ["Al", -12.54, 4.68, -7.5], ["Al", -12.59, 6.15, -5.34], ["Al", 1.53, 10.0, -7.43], ["Al", 1.52, 11.49, -5.3], ["Al", 1.44, 10.02, -3.18], ["Al", -11.18, 11.59, -9.56], ["Al", -11.04, 10.09, -7.45], ["Al", -11.22, 11.55, -5.3], ["Al", -9.57, 15.42, -11.68], ["Al", -9.47, 16.92, -9.55], ["Al", -11.04, 20.92, -7.42], ["Al", -4.59, 11.7, -13.83], ["Al", -9.87, 4.62, -11.52], ["Al", -9.27, 6.22, -9.4], ["Al", 4.66, 10.04, -7.4], ["Al", -8.01, 11.61, -13.78], ["Al", -7.91, 10.06, -11.72], ["Al", -7.97, 11.51, -9.55], ["Hf", -8.07, 17.94, -7.26], ["Hf", -8.17, 3.48, -5.33], ["Hf", -12.79, 12.7, -3.19], ["Hf", -6.45, 8.99, -9.58], ["Hf", -6.34, 12.59, -11.69], ["Hf", -11.15, 7.25, -3.21], ["Hf", -11.29, 14.41, -0.85], ["Hf", -4.97, 3.79, -5.24], ["Hf", -9.59, 12.62, -7.44], ["Hf", -9.62, 19.66, -5.31], ["Hf", -9.66, 12.52, -3.15], ["Hf", -3.27, 9.02, -9.43], ["Hf", -9.66, 9.03, -5.2], ["Hf", -3.19, 12.58, -11.51], ["Hf", -9.59, 9.07, -1.06], ["Hf", -8.04, 14.46, -5.22], ["Hf", -8.14, 7.26, -3.11], ["Hf", -8.09, 14.45, -1.13], ["Hf", -7.93, 7.25, 1.1], ["Hf", -1.71, 17.97, -3.3], ["Hf", -1.65, 3.6, -0.91], ["Hf", -6.43, 12.6, -7.42], ["Hf", -6.54, 19.87, -5.15], ["Hf", -6.38, 12.53, -3.12], ["Hf", -0.05, 8.95, -9.6], ["Hf", -6.36, 12.52, 0.95], ["Hf", -0.08, 8.96, -5.31], ["Hf", -12.81, 12.66, 1.2], ["Hf", -6.42, 8.97, -5.15], ["Hf", -6.38, 1.73, -3.33], ["Hf", -6.48, 9.05, -1.05], ["Hf", -0.04, 12.58, -7.38], ["Hf", -6.41, 9.01, 3.13], ["Hf", -4.91, 14.3, -9.48], ["Hf", -4.79, 7.06, -7.23], ["Hf", -4.79, 14.31, -5.32], ["Hf", -4.93, 6.99, -3.34], ["Hf", -4.86, 14.4, -1.0], ["Hf", -4.81, 7.21, 0.97], ["Hf", -4.89, 14.35, 3.1], ["Hf", 1.53, 17.91, -3.07], ["Hf", -3.3, 12.38, -7.37], ["Hf", -9.58, 9.0, 3.2], ["Hf", -3.26, 12.57, -3.28], ["Hf", -3.26, 19.79, -1.06], ["Hf", -3.27, 12.61, 1.18], ["Hf", 3.1, 8.96, -5.26], ["Hf", -4.78, 17.94, -3.11], ["Hf", -4.72, 3.73, -1.28], ["Hf", -9.65, 12.61, 1.01], ["Hf", -3.28, 9.08, -5.41], ["Hf", -3.15, 1.84, -3.14], ["Hf", 3.09, 12.56, -7.43], ["Hf", -3.23, 9.05, 3.31], ["Hf", -8.02, 17.89, -3.2], ["Hf", -1.66, 7.19, -7.57], ["Hf", -1.65, 14.4, -5.3], ["Hf", -1.54, 7.02, 1.16], ["Hf", -14.42, 14.52, -5.13], ["Hf", -14.32, 7.2, -3.32], ["Hf", -14.39, 14.41, -1.21], ["Hf", -0.06, 12.53, -3.16], ["Hf", -0.06, 19.85, -0.94], ["Hf", -12.77, 12.52, -7.46], ["Hf", -6.36, 9.11, -13.9], ["Hf", -6.35, 12.57, 5.43], ["Hf", -0.03, 9.01, -0.97], ["Hf", -12.73, 1.82, -7.41], ["Hf", -12.78, 9.05, -5.47], ["Hf", -4.88, 17.89, 1.07], ["Hf", 1.47, 14.33, -5.22], ["Hf", 1.57, 7.2, -3.14], ["Hf", -11.18, 14.46, -9.52], ["Hf", -11.21, 7.31, -7.55], ["Hf", -11.27, 14.37, -5.46], ["Hf", -9.6, 12.57, -11.65], ["Hf", -15.91, 9.0, -1.13], ["Hf", -11.18, 17.95, -7.53], ["Hf", -15.92, 12.54, -3.31], ["Hf", -9.6, 9.05, -9.69], ["Hf", -1.67, 18.0, 1.2], ["Hf", -14.36, 3.76, -5.41], ["Hf", -8.03, 7.15, -11.74], ["Hf", -7.96, 14.38, -9.59]]}, "run_times": ["relaxations with the learned potential PET-MAD, and not DFT, 4 runs (180 to 192 atoms): 22 to 56 s each on 4 vCPUs (AMD EPYC, Intel Xeon).", "PBEsol relaxation, in VASP, 4 runs (180 to 192 atoms): 817 to 3,836 s each on 32 vCPUs (AMD EPYC, Intel Xeon).", "r²SCAN single point with optical matrix elements, in VASP, 6 runs (180 to 192 atoms): 1,688 to 4,123 s each on 32 vCPUs (AMD EPYC).", "PBEsol single point with optical matrix elements, in VASP, 6 runs (180 to 192 atoms): 1,313 to 2,196 s each on 32 vCPUs (AMD EPYC, Intel Xeon).", "LDA single point with optical matrix elements, in VASP, 6 runs (180 to 192 atoms): 1,183 to 2,402 s each on 32 vCPUs (AMD EPYC, Intel Xeon)."]}